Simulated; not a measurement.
{"formula": "Cu2(AsO4)Cl", "space_group": "P2_1/m", "property": "surface energy and band edges", "of": {"face": "(0 1 0)", "terminations": ["Cu, with O at 0.30 Å beneath it as cut", "O, with CuAsO2Cl at 1.37 Å beneath it as cut"]}, "method": {"name": "r²SCAN on a slab", "program": "dft"}, "notes": ["The cut breaks 11.9 Cu–O (1.93 to 2.39 Å) and 3.0 Cu–Cl (2.38 Å) bonds per nm², for the two new faces together.", "The slab's two sides differ, so its energy and stress are their means, and any pair of numbers is in the order of the terminations.", "The slab is bare and stoichiometric. A learned potential (PET-OMat) chose its cut.", "The remaining notes are on the crystal's structure and ground state.", "r²SCAN can choose the wrong magnetic order, or give one to a crystal that really has none."], "caution": "Some of these results are doubtful; see the notes after them.", "structure": {"cell": {"a": 5.259, "b": 6.696, "c": 6.388, "beta": 93.31}, "sites": [["Cu", "2a", 0, 0, 0], ["Cu", "2e", 0.3846, 0.25, 0.2427], ["As", "2e", 0.5369, 0.25, 0.7577], ["O", "2e", 0.3125, 0.25, 0.941], ["O", "2e", 0.3637, 0.25, 0.5335], ["O", "4f", 0.2695, 0.5453, 0.2139], ["Cl", "2e", 0.8484, 0.25, 0.2263]], "relaxed_in": "r²SCAN", "starting_structure": "a calculated one from the Materials Project", "slab": {"atoms": 96, "thickness_A": 20.1, "surface_cell": {"a": 5.26, "b": 12.78, "gamma": 86.7}}}, "values": {"mean_surface_energy_J_per_m2": null, "ionisation_energy_eV": null, "electron_affinity_eV": null}, "ground_state": {"method": "r²SCAN", "program": "dft", "energy_above_hull_meV_per_atom": 34, "magnetic_order": "antiferromagnetic"}, "notes_on_the_results": {"notes": ["As cut, the slab has an electric field inside, from a polar cut or from charge that passes between its sides, and it wasn't relaxed. Another termination of this face needn't have one. Such a field tilts a slab's levels, and makes its energy depend on its thickness. So its figures are unreliable, and none is given as a value.", "The remaining notes are on the crystal's structure and ground state.", "Without a U, the gap in r²SCAN of a compound with moments on an open d shell can be several times too narrow."], "on_the_method": {"known_error": "None applies, since it gives no value."}}, "run_times": {"this_property": ["The learned potential PET-OMat, first guess at the structure, which DFT may not use (32 atoms): 12 s on 4 vCPUs (AMD EPYC).", "The learned potential PET-OMat, screening and relaxations of candidate slabs, 4 runs: from 1.8 min (at most 96 atoms, 1 face) to 12 min (at most 190 atoms, 5 faces) on 16 vCPUs, summing to 26 min.", "r²SCAN relaxation in a fixed cell, 10 runs (spin-polarised, cell with vacuum): from 95 s (64 atoms, 8 k-points, 5 steps) to 28 min (160 atoms, 10 k-points, 11 steps) on 16 vCPUs, summing to 77 min.", "r²SCAN single point, 19 runs (spin-polarised): from 22 s (32 atoms, 105 k-points) to 15 min (96 atoms, 55 k-points, cell with vacuum) on 16 vCPUs (AMD EPYC), summing to 82 min.", "HSE06 single point with band energies (32 atoms, 16 k-points, bands at 4 k-points, spin-polarised): 69 s on 16 vCPUs (AMD EPYC).", "r²SCAN single point with band energies, 5 runs (spin-polarised): from 9 s (32 atoms, 16 k-points, bands at 1 k-point) to 19 min (96 atoms, 55 k-points, bands at 22 k-points, cell with vacuum) on 16 vCPUs (AMD EPYC), summing to 40 min.", "HSE06 single point, 4 runs (spin-polarised, cell with vacuum): from 11 min (64 atoms, 6 k-points) to 17 min (96 atoms, 4 k-points) on 16 vCPUs (AMD EPYC), summing to 54 min.", "Together these used 75 vCPU-hours.", "These runs were for 5 cuts of its faces together."]}}